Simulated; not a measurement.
{"title": "an adsorbed CoI taking I from the terrace, and leaving as CoI₂, on Co(0001) with 1 I on the cell's terrace", "sort": "a metal adatom's uptake of a ligand, and its desorption", "process": "chemical etching, by neutral molecules or atoms in a vacuum, with no ions, light or solvent", "equation": "*CoI + *I → CoI₂(g)", "notation": "A star marks an atom or group that is bound to the metal, and (g) one molecule in the gas. The adatom is written with every ligand that touches it, whether or not that also touches the terrace.", "surface": "Co(0001), with one Co adatom as *CoI, and 1 further I on the terrace in each cell (1.2 per nm²). A learned potential relaxed 240 arrangements, and DFT 3 of the lowest that have just those ligands on the adatom, a further I near it and a whole terrace. The lowest that kept those ligands and the terrace in DFT is used, and another form may be lower.", "series": [{"series": "A metal's adatom takes a ligand from the terrace and desorbs (the element that it takes: I; the atoms of that element that it already has: 1; its other ligands, which are O atoms: 0; the atoms of that element on the cell's terrace: 1)", "what_changes": "the metal and its face", "here": "Co on Co(0001)"}, {"series": "A metal's adatom takes a ligand from the terrace and desorbs (the metal and its face: Co on Co(0001); the atoms of that element that it already has: 1; its other ligands, which are O atoms: 0; the atoms of that element on the cell's terrace: 1)", "what_changes": "the element that it takes", "here": "I"}, {"series": "A metal's adatom takes a ligand from the terrace and desorbs (the metal and its face: Co on Co(0001); the element that it takes: I; its other ligands, which are O atoms: 0; the atoms of that element on the cell's terrace: 1)", "what_changes": "the atoms of that element that it already has", "here": 1}, {"series": "A metal's adatom takes a ligand from the terrace and desorbs (the metal and its face: Co on Co(0001); the element that it takes: I; the atoms of that element that it already has: 1; its other ligands, which are O atoms: 0)", "what_changes": "the atoms of that element on the cell's terrace", "here": 1}], "method": {"slab": "The slab was cut from the bulk crystal, with 4 atomic layers. The lowest 2 are held at the bulk's places. For this record DFT relaxed all but the 32 held atoms of the slab's 67 (Co₆₅I₂), in a periodic cell of 9.85 by 9.85 Å at 120° (0.84 nm²) that is 20 Å high.", "dft": "Plane-wave PAW DFT, with a cutoff of 510 eV (around which the plane waves fade out), a 3×3 mesh of k-points shifted from Γ by 0.5 and 0.5 of a step, Gaussian smearing of 0.2 eV and a dipole correction. Each gas is one molecule in a box, at the same cutoff. Structures were converged on r²SCAN+rVV10's own forces, to 0.03 eV/Å unless a doubt says otherwise, by our optimiser, in which a learned potential only chooses the next point. Each energy is then a single point with a search for lower electronic states, magnetic ones included. That search keeps the metal's magnetic order.", "search": "Paths were searched with the potential PET-OMat (PET-OMat-S 1.0, learned from PBE with spin), with D3(BJ) added. From 2 choices of reacting atoms it relaxed 95 poses with the bonds half made, tried to climb from 2 of them to saddles, and drove the bonds from 10 other starts, and found 10 paths, repeats included. The choices were of these sorts: with I pulled along the terrace; with I pulled off the terrace. 3 of the lowest paths were then tried in DFT. The record gives the lowest, preferring those without side reactions. Each saddle has a negative curvature in DFT, and was followed down on both sides. A lower path, or another reaction altogether, may exist. Beside those counts, a second search from 22 new starts, with another learned potential, offered DFT one further path. The path that is given came from it.", "zero_point_terms": "They are harmonic, from the vibrations of 8 atoms at and around the reacting bonds, with all the others held.", "warnings": "The optimiser's points go through the program's interface for dynamics, which can warn of a trajectory's energy whenever the search jumps to an unrelated structure. A real change of electronic state at a given structure shows against its single point, and is then listed as a doubt."}, "known_errors": ["This sort of step hasn't been checked against measurements. In a related check of 14 measured bonds of H, O, Cl and I atoms to metals, r²SCAN+rVV10 overbound by a mean 12% (28% in the four with a halogen), where RPBE erred by 5%.", "In 25 such steps whose site and path were searched again, from other seeds and harder, the barrier moved by a mean 0.09 eV (16%). It fell by 0.1 to 0.2 eV in four, and rose by 0.1 to 0.5 eV in six. ", "Energies are electronic ones, extrapolated to no smearing, with no zero-point, thermal or entropy terms and no spin–orbit coupling. They hold for this slab and coverage, and the slab's size wasn't varied for this case.", "The adatom stands for one that a step edge, an ion or earlier etching has supplied, and the cost of making it isn't included. Real metals often etch through a thicker reacted layer, or as dimers and trimers, which weren't calculated."], "doubts": ["The leaving molecule has an open shell, for which semilocal DFT without spin–orbit coupling is less sure. That bears only on the energies to the gas."], "reacting_bonds": {"mechanism_searched": "The adatom binds one more I, which may also stay bound to the terrace. The path ends at the adsorbed CoI₂, if that has a minimum, and the desorption is then given only as an energy.", "bonds_to_form": ["Co65–I67"], "bonds_free_to_break_or_stay": ["Co52–I67", "Co56–I67"]}, "outcome": "One saddle was found on the path. The step's largest rise is from the surface before the step to the products apart. At the path's end the new ligand is on 3 terrace atoms.", "values": [{"quantity": "barrier", "definition": "The energy of the saddle less that of the surface before the step.", "eV": {"r²SCAN+rVV10": 0.07, "rev-vdW-DF2": 0.08, "RPBE": 0.06}, "agreement": "The slab's 2 methods with dispersion span 0.01 eV.", "zero_point_term_to_add_eV": {"r²SCAN+rVV10": 0.0}}, {"quantity": "reverse barrier", "definition": "The energy of the saddle less that of the path's end.", "eV": {"r²SCAN+rVV10": 0.05, "rev-vdW-DF2": 0.04, "RPBE": 0.04}, "agreement": "The slab's 2 methods with dispersion span 0.01 eV.", "zero_point_term_to_add_eV": {"r²SCAN+rVV10": 0.0}}, {"quantity": "largest rise", "definition": "Each method's own largest rise from one state to a later one, between the reactants and the products, among the states that it calculated. In r²SCAN+rVV10 it's from the surface before the step to the products apart.", "eV": {"r²SCAN+rVV10": 4.07, "rev-vdW-DF2": 4.03, "RPBE": 2.39}, "agreement": "The slab's 2 methods with dispersion span 0.04 eV, or 1% of r²SCAN+rVV10's value.", "zero_point_term_to_add_eV": {"r²SCAN+rVV10": -0.02}}, {"quantity": "reaction energy", "definition": "The energy of the products apart less that of the surface before the step. It's negative where the step releases energy. The surface after was relaxed from this path's end, and may not be in its lowest form.", "eV": {"r²SCAN+rVV10": 4.07, "rev-vdW-DF2": 4.03, "RPBE": 2.39}, "agreement": "The slab's 2 methods with dispersion agree on the sign, and span 0.04 eV, or 1% of r²SCAN+rVV10's value. RPBE, without dispersion, has the same sign as r²SCAN+rVV10.", "zero_point_term_to_add_eV": {"r²SCAN+rVV10": -0.02}}, {"quantity": "reaction energy before anything leaves", "definition": "The energy of the path's end less that of the surface before the step. The path's end may not be the adsorbed product's lowest form.", "eV": {"r²SCAN+rVV10": 0.02, "rev-vdW-DF2": 0.04, "RPBE": 0.02}, "agreement": "The slab's 2 methods with dispersion agree on the sign, and span 0.02 eV.", "zero_point_term_to_add_eV": {"r²SCAN+rVV10": 0.0}}, {"quantity": "desorption energy of what leaves", "definition": "The energy of the products apart less that of the path's end. It includes the surface's relaxation afterwards, and no barrier to it was searched for. The path's end may not be the adsorbed product's lowest form.", "eV": {"r²SCAN+rVV10": 4.05, "rev-vdW-DF2": 3.99, "RPBE": 2.38}, "agreement": "The slab's 2 methods with dispersion agree on the sign, and span 0.06 eV, or 1% of r²SCAN+rVV10's value. RPBE, without dispersion, has the same sign as r²SCAN+rVV10.", "zero_point_term_to_add_eV": {"r²SCAN+rVV10": -0.02}}, {"quantity": "reaction energy to the lowest adsorbed product found", "definition": "The energy of the lowest adsorbed product of a separate search, to which no path was calculated, less that of the surface before the step. In it the adatom is on 3 terrace atoms, and has I at 2.60 Å (on 3 terrace atoms) and I at 2.60 Å (on 3 terrace atoms).", "eV": {"r²SCAN+rVV10": -0.07, "rev-vdW-DF2": -0.12, "RPBE": -0.12}}, {"quantity": "desorption energy from the lowest adsorbed product found", "definition": "The energy of the products apart less that of this adsorbed product. No barrier to it was searched for.", "eV": {"r²SCAN+rVV10": 4.14, "rev-vdW-DF2": 4.15, "RPBE": 2.51}, "agreement": "The slab's 2 methods with dispersion agree on the sign, and span 0.01 eV, or 0% of r²SCAN+rVV10's value. RPBE, without dispersion, has the same sign as r²SCAN+rVV10."}], "rate_constants": {"about": "log₁₀ of rates in s⁻¹ over one saddle at one site, by harmonic transition-state theory. Each takes its method's energies, and r²SCAN+rVV10's quantum vibrations of the atoms that the zero-point terms cover, with those under 50 cm⁻¹ raised to that. The spread is that of the methods with dispersion. It isn't the whole error, since tunnelling, other paths, anharmonic motion and the other atoms' entropy are left out. None is given where a barrier is too low for the theory, or from a molecule that the method binds by under 3kT. They haven't been checked against measurements, and aren't rates of growth or etching.", "tables": [{"of": "From the surface before the step over the saddle. The products lie above this saddle, so the whole step can be far slower.", "rates": [{"celsius": 25, "log10_per_second": {"r²SCAN+rVV10": 11.0, "rev-vdW-DF2": 10.9, "RPBE": 11.2}, "spread_in_decades": 0.1}, {"celsius": 250, "log10_per_second": {"r²SCAN+rVV10": 11.5, "rev-vdW-DF2": 11.4, "RPBE": 11.6}, "spread_in_decades": 0.1}, {"celsius": 600, "log10_per_second": {"r²SCAN+rVV10": 11.8, "rev-vdW-DF2": 11.7, "RPBE": 11.9}, "spread_in_decades": 0.1}]}, {"of": "Backwards from the path's end over the saddle.", "rates": [{"celsius": 25, "log10_per_second": {"r²SCAN+rVV10": 11.4, "rev-vdW-DF2": 11.4, "RPBE": 11.4}, "spread_in_decades": 0.0}, {"celsius": 250, "log10_per_second": {"r²SCAN+rVV10": 11.7, "rev-vdW-DF2": 11.7, "RPBE": 11.8}, "spread_in_decades": 0.0}, {"celsius": 600, "log10_per_second": {"r²SCAN+rVV10": 11.9, "rev-vdW-DF2": 11.9, "RPBE": 11.9}, "spread_in_decades": 0.0}]}]}, "states": {"about": "All of these are r²SCAN+rVV10's, unless a key names another method. An atom's number is its place in the cell, and a bonded neighbour is any atom within about 1.3 times the sum of the covalent radii, which at a saddle can be a mere contact. Energies count from the surface before the step, with any arriving gas far away. An imaginary wavenumber is from DFT's curvature along a direction that the optimiser's model gave, so its size is a lower limit. Atoms' moments are Hirshfeld's. Where a molecule has no bound empty level, its LUMO is a state of its box. A d band's centre is taken from 10 eV below the Fermi level to 5 eV above. The dipole is the whole cell's, and is positive where its positive end is on top.", "in_order": [{"state": "the surface before the step", "is": "a minimum", "energy_eV": 0.0, "lengths_Å": {"Co65–I67": 3.98, "Co52–I67": 2.63, "Co56–I67": 2.66}, "bonded_neighbours_Å": {"Co52": "9 Co at 2.41 to 2.59, I67 2.63", "Co56": "9 Co at 2.39 to 2.57, I67 2.66", "Co65": "Co54 2.22, Co58 2.25, Co59 2.47, Co53 2.73, I66 2.73", "I67": "Co52 2.63, Co56 2.66, Co53 2.68"}, "bader_charges_e": {"Co52": 0.04, "Co56": 0.06, "Co65": 0.23, "I67": -0.36}, "moments_muB": {"cell": 117.42, "Co52": 1.75, "Co56": 1.79, "Co65": 2.15, "I67": 0.08}, "work_function_eV": 4.35, "d_band_centres_from_the_fermi_level_eV": {"Co52": -1.83, "Co56": -1.86, "Co65": -1.99}, "cell's_moment_by_method_muB": {"r²SCAN+rVV10": 117.4, "rev-vdW-DF2": 108.3, "RPBE": 109.4}, "dipole_e_Å": 0.37}, {"state": "the path's start", "is": "a minimum", "energy_eV": 0.0, "lengths_Å": {"Co65–I67": 3.99, "Co52–I67": 2.63, "Co56–I67": 2.66}}, {"state": "the saddle", "is": "a saddle", "energy_eV": 0.07, "lengths_Å": {"Co65–I67": 3.2, "Co52–I67": 2.71, "Co56–I67": 2.72}, "angles_deg": {"Co52–I67–Co65": 97, "Co56–I67–Co65": 97}, "imaginary_wavenumber_per_cm": 47, "bonded_neighbours_Å": {"Co52": "9 Co at 2.43 to 2.52, I67 2.71", "Co56": "9 Co at 2.41 to 2.51, I67 2.72", "Co65": "Co58 2.25, Co54 2.26, Co53 2.40, I66 2.63", "I67": "Co53 2.65, Co52 2.71, Co56 2.72"}, "bader_charges_e": {"Co52": 0.04, "Co56": 0.04, "Co65": 0.28, "I67": -0.36}, "moments_muB": {"cell": 117.31, "Co52": 1.76, "Co56": 1.78, "Co65": 2.08, "I67": 0.07}, "work_function_eV": 4.39, "dipole_e_Å": 0.35, "other_bonds_since_the_reactants": "Co60–I66 parted"}, {"state": "the path's end", "is": "a minimum", "energy_eV": 0.02, "lengths_Å": {"Co65–I67": 2.76, "Co52–I67": 2.8, "Co56–I67": 2.8}, "bonded_neighbours_Å": {"Co52": "9 Co at 2.43 to 2.51, I67 2.80", "Co56": "9 Co at 2.42 to 2.51, I67 2.80", "Co65": "Co58 2.30, Co53 2.31, Co54 2.33, I66 2.65, I67 2.76", "I67": "Co53 2.70, Co65 2.76, Co56 2.80, Co52 2.80"}, "bader_charges_e": {"Co52": 0.03, "Co56": 0.04, "Co65": 0.32, "I67": -0.36}, "moments_muB": {"cell": 117.3, "Co52": 1.77, "Co56": 1.79, "Co65": 2.07, "I67": 0.08}, "work_function_eV": 4.35, "dipole_e_Å": 0.37, "other_bonds_since_the_reactants": "Co54–I66 formed, and Co59–Co65 and Co60–I66 parted"}, {"state": "the surface after the step", "is": "a minimum", "bonded_neighbours_Å": {"Co52": "9 Co at 2.39 to 2.47", "Co56": "9 Co at 2.39 to 2.46"}, "bader_charges_e": {"Co52": -0.02, "Co56": -0.02}, "moments_muB": {"cell": 114.57, "Co52": 1.8, "Co56": 1.8}, "work_function_eV": 5.11, "cell's_moment_by_method_muB": {"r²SCAN+rVV10": 114.6, "rev-vdW-DF2": 106.6, "RPBE": 107.5}, "dipole_e_Å": 0.02}, {"state": "the leaving gas", "is": "a molecule of CoI₂", "lengths_Å": {"Co65–I67": 2.39}, "bonded_neighbours_Å": {"Co65": "I67 2.39, I66 2.39", "I67": "Co65 2.39"}, "bader_charges_e": {"Co65": 0.75, "I67": -0.38}, "moments_muB": {"molecule": 3.0, "Co65": 2.52, "I66": 0.24, "I67": 0.24}, "homo_lumo_gap_eV": {"r²SCAN+rVV10": 1.88}}]}, "structures": {"about": "Positions in Å of the reacting groups and the atoms that hold them, with the vacuum along +z. The minima and saddles are r²SCAN+rVV10's. The slab is periodic in its plane, so two bonded atoms may be printed a cell apart.", "the path's start": "Co52 2.43 -1.42 12.05; Co53 3.69 0.83 12.20; Co54 2.39 2.84 11.90; Co55 1.21 4.96 12.05; Co56 4.94 -1.41 12.04; Co58 5.00 2.85 11.94; Co59 3.74 4.95 12.08; Co60 2.47 7.12 12.04; Co65 3.64 3.11 13.72; I66 2.46 5.46 14.43; I67 3.66 -0.84 14.30", "the saddle": "Co52 2.43 -1.43 12.06; Co53 3.70 0.75 12.08; Co54 2.39 2.86 11.92; Co55 1.21 4.97 12.05; Co56 4.94 -1.42 12.04; Co58 5.01 2.87 11.94; Co59 3.72 4.94 12.15; Co60 2.47 7.13 11.98; Co65 3.70 2.49 13.73; I66 2.38 4.64 14.51; I67 3.69 -0.65 14.33", "the path's end": "Co52 2.43 -1.43 12.06; Co53 3.71 0.70 11.98; Co54 2.42 2.87 11.99; Co55 1.22 4.97 12.05; Co56 4.94 -1.42 12.04; Co58 4.99 2.86 11.97; Co59 3.71 4.97 12.10; Co60 2.46 7.14 11.97; Co65 3.74 2.16 13.77; I66 2.41 4.34 14.47; I67 3.70 -0.53 14.38"}, "run_times": ["search for an adatom's site with the learned potential PET-OMat and D3(BJ), 2 runs (67 atoms): 182 to 200 s each on 16 vCPUs (AMD EPYC).", "r²SCAN+rVV10 relaxation, with the learned potential PET-OMat choosing the steps, 8 runs (64 to 67 atoms): 334 to 2,287 s each on 16 vCPUs (AMD EPYC, Intel Xeon).", "r²SCAN+rVV10 single point, with a search for lower electronic states, 11 runs (64 to 67 atoms): 236 to 1,241 s each on 16 vCPUs (AMD EPYC, Intel Xeon).", "r²SCAN+rVV10 relaxations of a molecule in the DFT code, from several shapes and spins (3 atoms): 2,438 s on 8 vCPUs (AMD EPYC).", "search for the step's paths with the learned potential PET-OMat and D3(BJ) (67 atoms): 147 s on 16 vCPUs (Intel Xeon).", "starts for a second search with the learned potential PET-OMat and D3(BJ) (67 atoms): 111 s on 8 vCPUs (AMD EPYC).", "searches for saddles and their ends with a learned potential, and not DFT (67 atoms): 9 s on one shared H100.", "single points on a second search's paths with the learned potential PET-OMat and D3(BJ) (67 atoms): 14 s on 4 vCPUs (Intel Xeon).", "r²SCAN+rVV10 search for saddles and their ends in the DFT code, with the learned potential PET-OMat choosing the steps (67 atoms): 2,510 s on 16 vCPUs (AMD EPYC).", "r²SCAN+rVV10 relaxation of a molecule in the DFT code, with the learned potential PET-MAD choosing the steps, 2 runs (3 atoms): 84 to 152 s each on 8 vCPUs (Intel Xeon).", "r²SCAN+rVV10 single point of a molecule in the DFT code, with a search for lower electronic states, 2 runs (3 atoms): 53 to 70 s each on 8 vCPUs (Intel Xeon).", "rev-vdW-DF2 single point of a molecule in the DFT code, with a search for lower electronic states (3 atoms): 40 s on 8 vCPUs (Intel Xeon).", "RPBE single point of a molecule in the DFT code, with a search for lower electronic states (3 atoms): 18 s on 8 vCPUs (Intel Xeon).", "rev-vdW-DF2 single point, with a search for lower electronic states, 2 runs (67 atoms): 131 to 136 s each on 16 vCPUs (AMD EPYC, Intel Xeon).", "RPBE single point, with a search for lower electronic states, 2 runs (67 atoms): 140 to 270 s each on 16 vCPUs (Intel Xeon).", "rev-vdW-DF2 single points on 3 structures in the DFT code, with a search for lower electronic states (67 atoms): 510 s on 16 vCPUs (Intel Xeon).", "RPBE single points on 3 structures in the DFT code, with a search for lower electronic states (67 atoms): 489 s on 16 vCPUs (Intel Xeon).", "r²SCAN+rVV10 force constants by finite differences in the DFT code, 4 runs (64 to 67 atoms): 1,350 to 3,670 s each on 16 vCPUs (AMD EPYC, Intel Xeon).", "r²SCAN+rVV10 force constants by finite differences in the DFT code (3 atoms): 118 s on 8 vCPUs (Intel Xeon)."]}